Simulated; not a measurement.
{"formula": "AgCuGa2Se4", "space_group": "I-4", "property": "point defect", "of": {"defect": "Ga on Cu's site"}, "method": {"name": "r²SCAN supercell at one k-point, searched from several starting structures in PBEsol, corrected for its size, and set against HSE06's band edges", "program": "VASP 6.6.1, with our DFT code for the band edges and the permittivity, and pydefect 0.10.1 for the correction"}, "notes": ["Charges from +2 to 0 were calculated, in a supercell of 48 atoms whose images lie 10.7 Å apart. There, at one mean-value k-point, away from Γ, VASP relaxed twelve defect structures with PBEsol, and then, with r²SCAN, the best at each charge that the defect held. A relaxation stops, often at its first step in the second functional, once it is predicted to gain under 4 meV more in the first or 8 meV in the second, and that gain is counted. One that runs out of steps may have up to 50 meV left. The size correction (after Kumagai and Oba) uses a static permittivity of 11.4 to 11.9 by axis.", "Only the nearest neighbours are listed, so longer bonds may be left out.", "The remaining notes are on the crystal's structure and ground state.", "r²SCAN puts Cu's and Ag's filled d levels too high, so such a compound's gap is typically 0.6 to 1.1 eV too narrow, and can close."], "caution": "Some of these results are doubtful; see the notes after them.", "structure": {"cell": {"a": 5.785, "c": 11.144}, "sites": [["Ag", "2a", 0, 0, 0], ["Cu", "2c", 0, 0.5, 0.25], ["Ga", "2b", 0, 0, 0.5], ["Ga", "2d", 0, 0.5, 0.75], ["Se", "8g", 0.2352, 0.2361, 0.3682]], "relaxed_in": "r²SCAN", "starting_structure": "a calculated one from the Materials Project"}, "values": {"host_band_gap_eV": 1.31, "stable_charges": [2, 0], "further_charges_may_be_stable": true, "transition_levels": [{"charges": "+2/0", "above_valence_band_eV": 1.06, "below_conduction_band_eV": 0.25}], "formation_energy_with_fermi_level_at_valence_band_top_eV": {"+2": -0.51, "+1": 0.55, "0": 1.61}, "formation_energy_with_fermi_level_in_mid_gap_eV": 0.8, "growth_for_these_energies": {"favours_the_defect": "most", "chemical_potentials_from_elements_at_0_K_eV": {"Ga": -0.6, "Cu": -0.13}, "in_equilibrium_with": ["the phases into which the crystal would decompose, in its place", "solid CuGaSe₂ from the Materials Project", "solid GaSe from the Materials Project"]}, "opposite_growth": {"chemical_potentials_from_elements_at_0_K_eV": {"Ga": -1.56, "Cu": -0.21}, "in_equilibrium_with": ["the phases into which the crystal would decompose, in its place", "solid CuGaSe₂ from the Materials Project", "solid Cu₂GaSe₃ from OQMD"], "adds_to_formation_energy_eV": 0.87}, "capture_of_a_carrier": {"charge_before": 0, "captures": "hole", "zero_phonon_line_eV": 1.05, "relaxation_energy_eV": 0.56, "mean_phonon_energy_meV": null, "huang_rhys_factor": null, "classical_barrier_to_nonradiative_capture_eV": null, "emission_peak_if_radiative_eV": 0.49, "emission_width_at_300_K_eV": 0.4}}, "ground_state": {"method": "r²SCAN", "program": "our DFT code", "energy_above_hull_meV_per_atom": 11, "magnetic_order": "none"}, "notes_on_the_results": {"notes": ["Aligned by the mean electrostatic potential, HSE06's valence-band top lies 0.52 eV below r²SCAN's, and its conduction-band bottom 0.22 eV above r²SCAN's, whose gap is 0.56 eV with the supercell's settings. Unless it is said below, a deep level stays put while those edges move, so its depth changes by that edge's shift.", "The level (+2/0) takes more than one electron at once, but there the charge +1 lies 0.01 eV higher, so near that a negative U isn't shown.", "At a charge of +2, it has 4 Se at 2.45 Å, where Cu had 4 Se at 2.43 Å. At a charge of 0, it has 3 Se at 2.63 to 2.70 Å, 1 Ag at 2.73 Å and 2 Ga at 2.97 to 3.10 Å, where Cu had 4 Se at 2.43 Å (of which 1 Se is now 3.93 Å away), and lies 1.6 Å off the site.", "These energies put the crystal 11 meV per atom above its competing phases of other formulas, which is within the functional's error, so it is taken as level with them, which narrows the chemical potentials' range or fixes them.", "At a charge of 0 the defect can capture a hole from the valence-band top, which frees 1.05 eV. The atoms then rearrange, by 14.9 amu^½ Å in mass-weighted distance, and give 0.56 eV to phonons, so the emission peaks at 0.49 eV. An atom moves by 1.5 Å or more, so that distance is too long if a like site lies nearer. By the forces that set off that motion, the phonons' mean energy is 11 meV, and so the Huang–Rhys factor is 50. That makes the band 0.19 eV wide at half its height in the cold, and 0.40 eV at 300 K. The two states' parabolas cross 0.11 eV up, which is the classical barrier to capture without light. Any error in HSE06's gap passes into these energies. This capture is at the level (+1/0), 1.05 eV above the valence-band top and 0.25 eV below the conduction-band bottom. That isn't among the levels above, since the state at a charge of +1 misses being stable by 0.01 eV where it comes nearest. In that state, with one unpaired electron and 31% of the atoms' spin on one Ga, it has 4 Se at 2.57 Å, where Cu had 4 Se at 2.43 Å. One pair of parabolas doesn't describe so long a move, so the phonons' energy, the Huang–Rhys factor and the barrier can't be trusted. In our tests in GaN, this method's emission peaks were 0.15 to 0.9 eV too low.", "No run was made at a negative charge, since the search stops where PBEsol shows no level of the defect's own for more electrons, so such a state isn't ruled out.", "With the Fermi level less than 0.26 eV above the valence-band top its energy is below zero, so it would form until it had pushed the Fermi level back."], "on_the_method": {"known_error": "This sort of defect wasn't checked systematically, but donors' levels deeper than 0.1 eV were 0.4 eV from measured ones on average, and anion vacancies' 0.6 eV; formation energies were 0.5 eV off for Schottky and Frenkel pairs, nearly all in halides, and a like calculation of neutral oxygen vacancies was 0.8 eV off."}}, "run_times": {"this_property": ["Our DFT code, r²SCAN single point (8 atoms, 4×4×4 k-mesh): 13 s on 4 vCPUs (Intel Xeon).", "Our DFT code, HSE06 single point with band energies (8 atoms, 75 k-points, bands at 1 k-point): 63 s on 16 vCPUs (Intel Xeon).", "Our DFT code, r²SCAN single point with band energies (8 atoms, 5×5×5 k-mesh, bands at 4 k-points): 13 s on 4 vCPUs (Intel Xeon).", "Our DFT code, r²SCAN DFPT Γ-point phonons, permittivity and Born charges with their ground state (8 atoms, 200 k-points, further k-points of its own for the field's response): 2.5 min on 16 vCPUs (AMD EPYC).", "pydefect, finite-size charge corrections, 15 runs: 2 to 3 s each on 4 vCPUs (AMD EPYC), summing to 34 s.", "Its runs, timed or not, include those on the perfect crystal, and any on an element, but not those behind its hull of competing phases."]}}